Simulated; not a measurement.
{"formula": "SrPdAgSi2", "space_group": "I-4m2", "property": "optical response and colour of a metal", "method": {"name": "r²SCAN", "program": "dft", "known_error": "In our tests on 21 metals, its reflectance near 633 nm missed the measured one by 4 percentage points in the median, but by 19 to 28 in copper, TiN and AuAl₂, and in an earlier test by 38 in VN."}, "notes": ["The spectrum is that of independent particles, without local fields or spin–orbit coupling. The free electrons' damping isn't calculated, but taken as 0.1 eV. The transitions between bands are smeared by 0.1 eV, and their lifetimes, which would smooth peaks and dips, are left out.", "A reflectance is a flat surface's at normal incidence, and the colour is that of its mirror reflection in daylight. They and ε are means over polarisations. The film is free-standing and has that mean ε, and the sunlight is AM1.5G. The sphere is far smaller than the wavelength, and a value for a range is a mean over photon energy. The dip is the lowest clear local minimum from 390 to 750 nm, and its place is only rough.", "r²SCAN puts the filled d bands of Ag too high, so any transitions from them begin too low, in a true metal by some tenths of an eV.", "The lowest plasmon is taken as the first energy at which ε₁ rises through zero with an ε₂ under 2, or under 5 if that zero is sharp. The strongest peak of energy loss can lie far higher. Over 8 eV ε₁ often grazes zero, so the plasmon can be many eV wide, and another zero could have counted. Its energy hasn't been tested against measurement."], "structure": {"cell": {"a": 4.366, "c": 10.071}, "sites": [["Sr", "2a", 0, 0, 0], ["Pd", "2c", 0, 0.5, 0.25], ["Ag", "2d", 0, 0.5, 0.75], ["Si", "4e", 0, 0, 0.3816]], "relaxed_in": "r²SCAN", "starting_structure": "a calculated one from the Open Quantum Materials Database"}, "values": {"unscreened_plasma_energy_of_free_electrons_eV": 5.36, "least_unscreened_plasma_energy_over_polarisations_eV": 4.87, "polarisation_of_plasmon_and_onset": "along c", "lowest_plasmon_eV": 13.8, "interband_onset_eV": null, "reflectance_percent": {"450 nm": 37, "550 nm": 48, "633 nm": 59, "650 nm": 59}, "permittivity_at_633_nm": {"ε1": -6.1, "ε2": 10}, "dip_in_reflectance": {"wavelength_nm": 420, "reflectance_percent": 32}, "interband_ε2": {"0.5 eV": 39, "0.75 eV": 27, "1 eV": 17, "1.25 eV": 15, "1.5 eV": 13, "2 eV": 9.1, "3 eV": 7.2, "5 eV": 6.4}, "plasmonic_quality_−ε1/ε2_at_633_nm": 0.6, "colour_CIELAB": {"L*": 76, "a*": 3, "b*": 14, "C*": 14}, "sunlight_absorbed_by_an_opaque_piece_percent": 41, "daylight_through_a_10_nm_film_percent": 49, "width_of_hyperbolic_range_eV": 0.0, "absorption_of_a_small_sphere_in_water_um2_per_um3": {"400 to 700 nm": 28, "700 to 1350 nm": 7.6}, "mean_interband_ε2_from_800_to_2500_nm": 21}, "ground_state": {"method": "r²SCAN", "program": "dft", "energy_above_hull_meV_per_atom": 33, "magnetic_order": "none"}, "notes_on_the_results": {"notes": ["The free electrons' plasma energy is 5.36 eV (4.9 across c and 6.2 along c). The plasmon is given for light polarised along c, where the crystal conducts best. That polarisation's ε₁ first rises through zero at 2.92 eV, but with an ε₂ of 3.9 that is too damped to count as a plasmon. With such a loss a zero counts only if its width is under a fifth of its energy, and this one's width is 1.27 eV. The lowest zero that is sharp, or has little loss, is the plasmon at 13.80 eV.", "Up to 8 eV, the mean ε₂ of the transitions between bands has a local peak of 8.8 at 3.9 eV. For light polarised along c, the ε₂ of the transitions between bands is already over 1 at 0.3 eV, the lowest energy that is looked at, so no onset is given. A clear window, in which it stays under 1 just above the plasmon, is looked for only where the plasmon lies under 5 eV.", "At 633 nm, by axis, ε is −2.7 + 11i across c and −13 + 7.8i along c. Depending on the polarisation, it reflects 50% across c and 77% along c, a contrast of 27 points.", "Between 0.5 and 5 eV, a small sphere of it in water absorbs with its most prominent peak at 2.67 eV, where its cross-section for each volume is 49 μm² per μm³ and ε is −3.2 + 2.8i for the polarisation that absorbs most. By 5 eV that cross-section has risen further, to 77. The sphere's plasmon needs ε₁ near −3.5 and a small ε₂.", "From 5.69 eV to 6.49 eV, ε₁ is negative for one polarisation and positive for another, and that is the widest of several such stretches. But to count as hyperbolic it has to be larger in size than ε₂ in both, and no such range is 0.05 eV wide. Within that stretch it comes nearest at 6.32 eV, where ε is −0.49 + 5.8i across c and 0.52 + 6.0i along c."]}, "run_times": {"this_property": ["r²SCAN single point with independent-particle optics (5 atoms, 600 k-points, 68 bands, k·p interpolation between the k-points): 28 s on 4 vCPUs (AMD EPYC)."]}}